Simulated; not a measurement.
{"formula": "Fe6Pd12Cu", "space_group": "R-3", "property": "magnetocrystalline anisotropy and orbital moments", "method": {"name": "r²SCAN with spin–orbit coupling, in the projected form, by second variation, summed by tetrahedra, without the spins' canting", "program": "dft", "known_error": "On 20 ferromagnetic metals in our tests, given their measured structures and orders, it had the measured easy direction for 16 and the anisotropy constant within a factor of two for 10, but another order can reverse its sign. r²SCAN has no unique form for spins that can tilt. On 60 random magnets with small cells, in the DFT code but with smearing, older PAW data and coarser k-meshes, the spin–orbit part in its multicollinear form, which we trust less, differed from the projected form's by a median of 21%, and had the other sign for 6."}, "notes": ["The anisotropy is for 0 K, and includes the dipolar energy. We haven't tested the orbital moments against measurements.", "An element's sites are numbered as they come in the structure.", "The remaining notes are on the crystal's structure and ground state.", "r²SCAN puts the magnetic metals Cr, Fe and Co too low in energy beside many of their compounds, so one that has been made can seem unstable, most of all where that element is among its competing phases.", "r²SCAN can give a metal moments that are too large, or that the real one lacks, and can choose the wrong order."], "values": {"anisotropy_constant_MJ_per_m3": -0.23, "anisotropy_energy_meV_per_magnetic_atom": -0.064, "easy_plane_at_right_angles_to": "c", "direction_is_clear_of_the_k_point_error": true, "field_that_turns_it_out_of_the_plane_T": 0.57, "spin_magnetisation_T": 1.01, "orbital_moments_μB": {"spins along c": {"Fe": 0.052, "Pd1": 0.031, "Pd2": 0.032}, "spins along a": {"Fe": 0.061, "Pd1": 0.03, "Pd2": 0.033}}}, "structure": {"cell": {"a": 11.82, "c": 6.638}, "sites": [["Fe", "18f", 0.0291, 0.2758, 0.3384], ["Pd", "18f", 0.0089, 0.1398, 0.6649], ["Pd", "18f", 0.0664, 0.5598, 0.671], ["Cu", "3a", 0, 0, 0]], "relaxed_in": "r²SCAN", "starting_structure": "a calculated one from the Alexandria database"}, "ground_state": {"method": "r²SCAN", "program": "dft", "energy_above_hull_meV_per_atom": 47, "magnetic_order": "ferromagnetic"}, "notes_on_the_results": {"notes": ["Spin–orbit coupling is added to the collinear state by second variation. In r²SCAN the spin moments within atomic spheres are Fe 3.37, Pd1 0.31, Pd2 0.32 μB. The magnetic atoms are taken to be those of Fe.", "The spins lie in the plane at right angles to c. Along c they cost 0.064 meV per magnetic atom more, so K = −0.231 MJ/m³, to within about 0.031 from the k-points and how they are summed.", "In meV per magnetic atom, the energy along a less that along c is made of −0.078 from spin–orbit coupling in second variation with smearing, −0.007 from removing the smearing and +0.020 from the dipolar fields between the atoms (without a sample's shape). Half the change in each element's spin–orbit energy is Fe −0.074, Pd +0.005, Cu −0.001. That splits what two elements cause together equally between them, and would add up to the first part if second order were exact.", "Orbital moments are means over a site's atoms, projected on orthogonalised (Löwdin) atomic orbitals, in second variation, and positive where parallel to the atom's spin.", "As a magnet it has no easy axis, and so no magnetic hardness.", "The dipolar part is summed over the spin density of the run without spin–orbit coupling. It leaves out each atom's field on itself, taking an atom to be all the points that lie nearest to it.", "In its projected form, r²SCAN sees the spin density only along the direction that is being tested, so a tilt of the spins away from that direction has no exchange field. Symmetry lets the spins cant when they lie along some of these directions. The projected form leaves out the energy of that canting, which can exceed the whole anisotropy, and reverse its sign.", "The finest k-mesh has 1,400 points. The directions' energies are summed on it by tetrahedra, which have no smearing but converge more slowly with the k-mesh. The density, the spin and orbital moments and the elements' shares have a Gaussian smearing of 0.1 eV. The PAW data and the cutoff, of 561 eV, are the defaults of the DFT code."]}, "run_times": {"this_property": ["r²SCAN single point (19 atoms, 175 k-points, spin-polarised): 45 s on 8 vCPUs (Intel Xeon).", "NumPy and SciPy, dipolar sum over the spin density: 10 s on 8 vCPUs (Intel Xeon).", "r²SCAN single point with force-theorem magnetic anisotropy, continued from the converged state (19 atoms, 175 k-points, 1,400-point k-mesh for the non-self-consistent bands, spin-polarised): 11 min on 8 vCPUs (Intel Xeon).", "Together these used 97 vCPU-minutes."]}}